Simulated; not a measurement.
{"formula": "Sr8ZnGa2", "space_group": "C2/m", "property": "plasma frequency and Fermi velocity", "method": {"name": "r²SCAN", "program": "The DFT code and BoltzTraP2 26.3.1", "known_error": "In our tests on 28 metals, its plasma frequencies missed the measured ones by 13% in the median and were mostly too high, most of all in the magnets Fe and FeSn, at 1.7 and 2.6 times the measured."}, "notes": ["BoltzTraP2 interpolated the bands from 2974 irreducible k-points. The sums over the Fermi surface are at 300 K, without spin–orbit coupling. The plasma frequency is Drude's, unscreened. All electrons are taken to have one mean free path λ, which isn't calculated. Correlations that make electrons heavier are left out.", "These are the figures of the magnetic order that is given, and can change much with that order."], "caution": "The crystal's structure or ground state is in some doubt; see the notes after the results.", "structure": {"cell": {"a": 20.401, "b": 5.59, "c": 7.883, "beta": 107.63}, "sites": [["Sr", "4i", 0.0968, 0, 0.4454], ["Sr", "4i", 0.17, 0, 0.9643], ["Sr", "4i", 0.293, 0, 0.6804], ["Sr", "4i", 0.4638, 0, 0.2043], ["Zn", "2a", 0, 0, 0], ["Ga", "4i", 0.3151, 0, 0.2927]], "relaxed_in": "r²SCAN", "starting_structure": "a calculated one from the Alexandria database"}, "values": {"plasma_frequency_eV": 1.53, "rms_fermi_velocity_1e5_m_per_s": 2.71, "resistivity_times_mean_free_path_1e-16_ohm_m2": 61.9, "lowest_plasma_frequency_eV": 1.15, "highest_plasma_frequency_eV": 1.79, "resistivity_times_mean_free_path_along_best_axis_1e-16_ohm_m2": 49.1, "resistivity_times_mean_free_path_along_worst_axis_1e-16_ohm_m2": 98.3, "spin_polarisation_of_current_percent": 42}, "ground_state": {"method": "r²SCAN", "program": "dft", "energy_above_hull_meV_per_atom": 28, "magnetic_order": "ferromagnetic", "kind_of_order_is_decided_in_this_method": false}, "notes_on_the_results": {"notes": ["The plasma frequency is 1.79 eV along b, 1.59 at 4° from c and 1.15 at 4° from the normal to the bc plane, with a root mean square of 1.53.", "The resistivity times λ is 49.1 × 10⁻¹⁶ Ω m² along b, 55.7 at 3° from c and 98.3 at 3° from the normal to the bc plane, with a harmonic mean of 61.9.", "The mean plasma frequency is 1.29 eV for the majority spin and 0.82 eV for the minority spin, which add in squares. In these sums the two spins have 0.38 and 0.10 states per eV and atom, with root-mean-square velocities of 2.57 and 3.22 × 10⁵ m/s. With one relaxation time, the current's spin polarisation is 42%, in favour of the majority spin.", "The remaining notes are on the crystal's structure and ground state.", "The magnetic order is undecided, since a rougher run with opposed spins, which are slight within the atomic spheres, ended near or below parallel spins and wasn't followed up. DFT often gives a metal weak moments that the real one lacks, so this one's may not be real."]}, "run_times": {"this_property": ["r²SCAN single point with band energies, 11 runs (11 atoms, 200 k-points, spin-polarised): from 59 s (bands at 58 k-points) to 2.4 min (bands at 1,152 k-points) on 16 vCPUs (AMD EPYC), summing to 17 min.", "BoltzTraP2, band interpolation and Boltzmann transport, 5 runs (11 atoms, 14 bands): from 4 s (58 irreducible k-points) to 58 s (2,974 irreducible k-points) on 4 vCPUs (AMD EPYC), summing to 79 s.", "Together these used 4.6 vCPU-hours."]}}